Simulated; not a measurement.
{"formula": "YSc2MgZn4", "space_group": "R-3m", "property": "relaxed structure and formation energy", "method": {"name": "r²SCAN", "program": "dft", "known_error": "On alloys and other crystals with few anions or none in our tests, it missed measured formation enthalpies by 0.05 eV per atom and volumes by 1.5% on average. Its competing phases and elements may have used any of our builds. Put on one zero, their energies agreed within 0.13 meV per atom in nine of ten, but about one magnetic run in fifty ended in another state."}, "notes": ["A learned potential took the relaxation's first steps, and DFT finished it. No distortion of lower symmetry was looked for, except any that an order of spins or orbitals brings, so the crystal may be unstable against one.", "The hull is built from a list of measured and predicted phases of these elements, in the same method. Most of those were relaxed by a learned potential and then loosely by DFT, which in a few left the potential's cell as it was.", "In our tests the cohesive energies of 22 transition metals missed by 0.4 eV per atom on average, and a compound carries its elements' errors in proportion.", "The states at the Fermi level are averaged over about 0.1 eV.", "A label such as Zn1 counts that element's sites, in the structure's order.", "Our list of phases has no other structure of this formula, so none was compared."], "values": {"formation_energy_eV_per_atom": -0.32, "energy_above_hull_meV_per_atom": 64, "cohesive_energy_eV_per_atom": 2.79, "band_gap_eV": 0.0, "states_at_fermi_level_per_eV_per_atom": 0.65, "unenhanced_sommerfeld_coefficient_mJ_per_K2_per_mol_of_atoms": 1.54, "density_g_per_cm3": 5.01, "volume_Å3_per_atom": 19.26, "magnetic_order": "none", "dimensions_of_bonding": 3, "is_polar": false, "nearest_neighbours_Å": {"Mg–Zn": 2.85, "Sc–Zn": 2.85, "Y–Zn": 2.95}, "neighbours": {"Y": "8 Zn (6 at 2.95 and 2 at 2.98 Å) and 6 Sc at 3.47 Å", "Sc": "8 Zn (4 at 2.85, 3 at 2.91 and 1 at 3.28 Å), 3 Mg at 3.29 Å and 3 Y at 3.47 Å", "Mg": "8 Zn (2 at 2.85 and 6 at 2.91 Å) and 6 Sc at 3.29 Å", "Zn1": "4 Sc at 2.85 Å, 3 Mg at 2.91 Å, 1 Y at 2.98 Å and 6 Zn (3 at 3.30 and 3 at 3.38 Å)", "Zn2": "1 Mg at 2.85 Å, 4 Sc (3 at 2.91 and 1 at 3.28 Å), 3 Y at 2.95 Å and 3 Zn at 3.30 Å"}, "lowest_mixture_of_other_formulas": [{"formula": "ScZn", "space_group": "Pm-3m", "share_of_atoms": 0.5, "formation_energy_eV_per_atom": -0.407, "structure_is_from": "the Materials Project"}, {"formula": "YMgZn2", "space_group": "Fm-3m", "share_of_atoms": 0.5, "formation_energy_eV_per_atom": -0.361, "structure_is_from": "the Materials Project"}], "energy_above_that_mixture_meV_per_atom": 64}, "structure": {"cell": {"a": 4.724, "c": 23.919}, "sites": [["Y", "3a", 0, 0, 0], ["Sc", "6c", 0, 0, 0.2438], ["Mg", "3b", 0, 0, 0.5], ["Zn", "6c", 0, 0, 0.1248], ["Zn", "6c", 0, 0, 0.3808]], "relaxed_in": "r²SCAN", "before_relaxation": {"source": "a calculated one from the Alexandria database", "space_group": "R-3m", "cell": {"a": 4.761, "c": 23.984}, "sites": [["Y", "3a", 0, 0, 0], ["Sc", "6c", 0, 0, 0.2445], ["Mg", "3b", 0, 0, 0.5], ["Zn", "6c", 0, 0, 0.1253], ["Zn", "6c", 0, 0, 0.3793]]}}, "notes_on_the_results": {"notes": ["The formation energy is relative to hcp Y (ferromagnetic in r²SCAN, unlike the real metal; the moments lower that metal by about 40 meV per Y atom), hcp Sc (ferromagnetic in r²SCAN, unlike the real metal; the moments lower that metal by about 40 meV per Sc atom), hcp Mg and hcp Zn.", "No lower state came from starting with parallel or opposed spins."]}, "run_times": {"relaxation_and_ground_state": ["The learned potential PET-MAD, first guess at the structure, which DFT may not use (8 atoms): 13 s on 4 vCPUs (AMD EPYC).", "r²SCAN single point, 7 runs (8 atoms): from 7 s to 16 s (both of those: 256 k-points, spin-polarised, light settings) on 4 vCPUs, summing to 81 s.", "r²SCAN single point, 4 runs (16 atoms, 128 k-points, spin-polarised, light settings): 10 to 26 s each on 16 vCPUs (Intel Xeon), summing to 73 s.", "r²SCAN relaxation (8 atoms, 256 k-points, 4 steps): 9 s on 4 vCPUs (AMD EPYC).", "r²SCAN single point with band energies (8 atoms, 338 k-points, bands at 154 k-points): 11 s on 16 vCPUs (Intel Xeon).", "Together these used 29 vCPU-minutes."]}}